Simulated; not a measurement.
{"formula": "K2UMoO6", "space_group": "I4/mmm", "property": "magnetic ground state among collinear orders", "method": {"name": "r²SCAN+U (U = 1 eV on uranium and 2.7 eV on Mo)", "program": "dft", "known_error": "On oxides and halides of Ce and uranium we have tested it on only two measured magnets, which are too few to give its error."}, "notes": ["The moments are spins alone, and a site's is that within a sphere whose radius is about 0.4 of its atom's shortest bond. That holds only a third to three quarters of a 4d or 5d ion's spin.", "The values with spin–orbit coupling rest on a further run, with no atom moved and the spins started along c. All the others leave it out.", "The gap in r²SCAN+U may be too narrow, but a U on Mo or W can also open a gap in a crystal that is really a metal.", "With a U, an order of the d orbitals can distort a crystal far more than it really does."], "caution": "Some of these results are doubtful; see the notes after them.", "values": {"magnetic_order": "antiferromagnetic", "kind_of_order_is_decided_in_this_method": true, "net_moment_μB_per_formula_unit": 0.0, "site_moments_μB": {"U": [0.04, -0.04], "Mo": [1.03, -1.03]}, "with_spin_orbit": {"sizes_of_spin_moments_μB": {"Mo": 1.03}}, "without_it_on_the_same_k_points": {"sizes_of_spin_moments_μB": {"Mo": 1.03}}, "list_of_orders": [{"order": "the ground state's order (spins opposed in 2/3 of the Mo–Mo pairs at 5.84 Å)", "energy_meV_per_magnetic_atom": -22}, {"order": "spins opposed in half of the Mo–Mo pairs at 5.84 Å", "energy_meV_per_magnetic_atom": -4.7}, {"order": "parallel spins", "energy_meV_per_magnetic_atom": 0}, {"order": "no moments", "energy_meV_per_magnetic_atom": 1138}]}, "structure": {"cell": {"a": 5.83, "c": 8.268}, "sites": [["K", "4d", 0, 0.5, 0.25], ["U", "2a", 0, 0, 0], ["Mo", "2b", 0, 0, 0.5], ["O", "4e", 0, 0, 0.246], ["O", "8h", 0.2572, 0.2572, 0]], "relaxed_in": "r²SCAN+U (U = 1 eV on uranium and 2.7 eV on Mo)", "starting_structure": "a calculated one from the Alexandria database"}, "ground_state": {"method": "r²SCAN+U", "program": "dft", "energy_above_hull_meV_per_atom": 77}, "notes_on_the_results": {"notes": ["By their coarse meshes of k-points, the list's energies can be several meV off.", "The crystal's structure is within 0.1 Å of space group Fm-3m.", "The crystal's relaxation began in space group Fm-3m with 10 atoms in the primitive cell, and didn't keep that symmetry.", "Spins are opposed in 2/3 of the Mo–Mo pairs at 5.84 Å and in none at 8.24 Å. The spins form alternating (001) layers, 4.1 Å apart. In the usual cubic axes of the undistorted crystal, they are (100) layers.", "This is the lowest state found from five collinear starts. The list's distances and energies, per Mo, are from rougher runs with fewer k-points, on the structure relaxed from parallel spins. With the two compared states relaxed and with the full k-points, this state lies 22 meV per Mo below parallel spins. The list leaves out further states, from −7.0 up. In the list, the state at +1138 is a metal.", "The electrons with a U may settle in several states, and this is the lowest that a search found in this cell. The orbitals with a U have less symmetry than the starting structure, and the atoms were free to follow. A run that starts from free atoms' orbitals, with high parallel spins, ends instead in a metal. That lies 11 meV per atom above the lowest state that a search of the orbitals finds, with both on a starting guess that a learned potential had relaxed and DFT hadn't."]}}